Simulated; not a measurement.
{"formula": "TiFe", "space_group": "Pm-3m", "property": "relaxed structure and ground state", "method": {"name": "RPBE", "program": "dft", "in_general": "The crystal is relaxed with density functional theory in a plane-wave PAW code, using RPBE, a GGA functional, with spin. DFT starts from a learned potential's guess (PET-MAD or PET-OMat) where that lies near the starting structure, and from the starting structure too where the guess goes far. A few collinear magnetic orders are tried wherever a moment survives, and the relaxation keeps the starting symmetry unless such an order lowers it. All this is at 0 K, for perfectly ordered crystals, without zero-point energy, spin–orbit coupling, a Hubbard U or long-range dispersion forces."}, "structure": {"cell": {"a": 2.978}, "sites": [["Ti", "1a", 0, 0, 0], ["Fe", "1b", 0.5, 0.5, 0.5]], "relaxed_in": "RPBE", "starting_structure": "a measured one from the Crystallography Open Database", "before_relaxation": {"space_group": "Pm-3m", "cell": {"a": 2.976}, "sites": [["Ti", "1a", 0, 0, 0], ["Fe", "1b", 0.5, 0.5, 0.5]]}}, "values": {"volume_Å3_per_atom": 13.21, "density_g_per_cm3": 6.52, "formation_energy_eV_per_atom": -0.381, "band_gap_eV": 0.0, "magnetic_order": "none"}, "measured": ["Measured at an unlisted temperature: a = 2.976 Å (Ray et al., Metallurgical Transactions 3, 627, 1972; COD 1522778). The relaxed volume is 0.2% larger."], "notes_on_the_results": {"notes": ["Relaxed TiFe: space group Pm-3m, 2 atoms in the primitive cell, 13.21 Å³ per atom, 6.52 g/cm³", "Neighbours: Ti has 8 Fe at 2.58 Å and 6 Ti at 2.98 Å. Fe has 8 Ti at 2.58 Å and 6 Fe at 2.98 Å.", "Formation energy: −0.381 eV per atom, from hcp Ti (space group P6_3/mmc) and ferromagnetic bcc Fe (space group Im-3m).", "Magnetism: no moments. No lower state came from starting with parallel or opposed spins.", "Band gap (RPBE): none, so it is a metal. Its electrons could fill whole bands, but these overlap the next by at least 0.99 eV. The density of states at the Fermi level, averaged over about 0.1 eV, is 0.22 per eV per atom."]}, "run_times": {"this_calculation": ["RPBE single point, 13 runs: from 1 s (2 atoms, 2,048 k-points, light settings) to 47 s (4 atoms, 1,024 k-points, spin-polarised, light settings) on 4 vCPUs (Intel Xeon), summing to 2.8 min.", "RPBE relaxation, 4 runs (2 atoms): from 6 s (8,788 k-points, 3 steps) to 79 s (3,456 k-points, spin-polarised, 7 steps) on 4 vCPUs (Intel Xeon), summing to 1.9 min.", "RPBE single point with band energies (2 atoms, 13×13×13 k-mesh, bands at 288 k-points): 2 s on 4 vCPUs (Intel Xeon).", "Together these used 19 vCPU-minutes."]}}